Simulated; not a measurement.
{"formula": "Sr2Mg5Si3", "space_group": "P4mm", "property": "band gap", "method": {"name": "HSE06, without phonons or spin–orbit coupling", "program": "dft", "known_error": "In our tests HSE06 closed several narrow gaps, of up to 0.3 eV, and an optical one of 0.75 eV. A zero can also be false where the real crystal has a lower symmetry."}, "values": {"band_gap_eV": 0.0}, "structure": {"cell": {"a": 4.5, "c": 11.868}, "sites": [["Sr", "1a", 0, 0, 0], ["Sr", "1b", 0.5, 0.5, 0.4693], ["Mg", "1a", 0, 0, 0.5923], ["Mg", "2c", 0.5, 0, 0.2339], ["Mg", "2c", 0.5, 0, 0.7636], ["Si", "1a", 0, 0, 0.3675], ["Si", "1b", 0.5, 0.5, 0.1008], ["Si", "1b", 0.5, 0.5, 0.8968]], "relaxed_in": "r²SCAN", "starting_structure": "a guess, made by putting other elements into another crystal's structure, and relaxing or resizing it with learned potentials"}, "ground_state": {"method": "r²SCAN", "program": "dft", "energy_above_hull_meV_per_atom": 34, "band_gap_eV": 0.0, "magnetic_order": "none"}, "run_times": {"this_property": ["HSE06 single point with band energies (10 atoms, 72 k-points, bands at 2 k-points): 30 s on 16 vCPUs (Intel Xeon)."]}}